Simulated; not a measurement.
{"material": "amorphous Hf₀.₅Ti₀.₅O₁.₄₅N₀.₃₆ on Si", "family": "amorphous insulators on silicon, germanium and other cubic channels", "design": {"channel": "Si", "host": "Hf", "guest": "Ti", "share": 0.5, "nitrogen": 0.2}, "what": "one cell of amorphous Hf₀.₅Ti₀.₅O₁.₄₅N₀.₃₆", "formula": "Hf19Ti19N14O55", "method": "Quenched from the melt with the learned potential PET-MAD, which also gave the vibrations, and relaxed with its cell in r²SCAN (our DFT code). The gap with vibrations is from one snapshot, so its difference from the gap at rest is noisy. A gap is at Γ. It passes over one filled level for every 20 anions, and up to as many empty ones that are spread over fewer than ten atoms. The optical permittivity is from r²SCAN in VASP.", "check_against_measurements": {"summary": "This method failed its check, against internal photoemission from one group on 12 channels and photoemission from seven groups on silicon. Between channels, a change in the insulator's conduction edge over the channel's valence edge was 0.68 eV off (root mean square), where 0.5 was allowed and predicting no change gives 0.70. A change of insulator was 0.69 eV off for electrons, against 0.64, and 0.87 for holes, against 0.92. Without silica, both were about twice as far off as predicting no change. Against internal photoemission, the conduction edges of insulators other than silica lay 0.5 eV too low on silicon, on average, and 0.5 eV too high on germanium. Barriers for holes were 0.7 eV too high on average, and Al₂O₃'s and HfO₂'s on silicon 0.9 to 2.3 eV too high. Nine of the alloy channels weren't compared, SiGe among them. The channel's gap, which the barrier for electrons subtracts, is unchecked, as are the density, the permittivity and the bonds.", "properties": {}}, "caveats": ["By our own rule, a cell is partly crystallised if its cations' strongest Bragg peak is over half a perfect crystal's. Glassy ones have 0.15 to 0.4 of it, and some lie between.", "The hybrid's gaps of these glasses can miss those of real films by about 2 eV either way. Silica's is 9.9 eV against a measured 8.9 (Afanas'ev and Stesmans, 2000)."], "quench_ps": 13.8, "partly_crystallised": false, "density_g_cm3": 6.641, "optical_permittivity_zz": 5.353, "gap_ev": {"r2scan": 2.869, "hse06": 3.731, "dielectric_dependent_pbe0": 3.952, "dielectric_dependent_pbe0_with_vibrations": 3.902}, "cations": {"Hf": {"anions_around": 6.368, "median_bond_angstrom": 2.131}, "Ti": {"anions_around": 5.263, "median_bond_angstrom": 1.936}}, "largest_force_left_ev_angstrom": 0.061, "structure_from_learned_potential": {"lattice_angstrom": [[11.024, 0.0, 0.0], [0.0, 11.024, 0.0], [0.0, 0.0, 11.024]], "sites_fractional": [["O", 0.3934, 0.1498, 0.1364], ["Ti", 0.2441, 0.2289, 0.1878], ["O", 0.7497, 0.4184, 0.85], ["O", 0.3152, 0.3787, 0.2382], ["Hf", 0.5866, 0.0686, 0.7882], ["Hf", 0.8866, 0.2782, 0.812], ["Hf", 0.3643, 0.741, 0.3527], ["Hf", 0.9025, 0.1396, 0.4508], ["Hf", 0.4841, 0.7249, 0.7673], ["Ti", 0.5424, 0.1209, 0.2105], ["N", 0.5485, 0.2985, 0.2818], ["O", 0.8843, 0.2852, 0.6224], ["O", 0.6511, 0.938, 0.463], ["O", 0.3998, 0.11, 0.7928], ["O", 0.4698, 0.2933, 0.9397], ["O", 0.9559, 0.6947, 0.9325], ["O", 0.2398, 0.4391, 0.9411], ["Ti", 0.951, 0.2582, 0.1145], ["O", 0.8605, 0.437, 0.3665], ["O", 0.0194, 0.7977, 0.1848], ["O", 0.1891, 0.8533, 0.3328], ["O", 0.8515, 0.8169, 0.4897], ["O", 0.0663, 0.1678, 0.5237], ["Hf", 0.7438, 0.0294, 0.02], ["O", 0.7476, 0.6478, 0.0037], ["N", 0.7276, 0.1761, 0.8633], ["O", 0.5538, 0.9119, 0.6772], ["O", 0.4449, 0.5546, 0.3658], ["O", 0.2335, 0.4701, 0.615], ["N", 0.6821, 0.1784, 0.1319], ["O", 0.8432, 0.0332, 0.6073], ["O", 0.9045, 0.2216, 0.2806], ["Ti", 0.6628, 0.5547, 0.8916], ["Ti", 0.2279, 0.634, 0.6493], ["Ti", 0.3713, 0.1061, 0.9609], ["O", 0.6895, 0.6957, 0.7864], ["O", 0.0362, 0.3916, 0.7628], ["N", 0.9829, 0.9903, 0.3774], ["O", 0.3324, 0.9471, 0.9854], ["Ti", 0.9638, 0.8298, 0.3463], ["O", 0.5095, 0.6695, 0.5914], ["Hf", 0.5013, 0.4672, 0.2139], ["O", 0.9675, 0.4945, 0.5583], ["O", 0.0192, 0.6781, 0.4238], ["N", 0.0784, 0.9152, 0.87], ["O", 0.6675, 0.5048, 0.2642], ["O", 0.585, 0.4667, 0.0325], ["Ti", 0.0113, 0.5141, 0.3617], ["Hf", 0.7394, 0.3299, 0.2631], ["N", 0.7513, 0.6061, 0.5521], ["Ti", 0.1894, 0.8374, 0.1593], ["Ti", 0.4782, 0.8889, 0.0513], ["Hf", 0.1308, 0.7428, 0.8756], ["N", 0.1193, 0.4018, 0.4098], ["O", 0.3804, 0.5428, 0.0872], ["Ti", 0.599, 0.5988, 0.478], ["Ti", 0.076, 0.0525, 0.976], ["O", 0.3891, 0.888, 0.4555], ["Hf", 0.1703, 0.0088, 0.4396], ["O", 0.8179, 0.8607, 0.0306], ["O", 0.7332, 0.2457, 0.4411], ["Ti", 0.1516, 0.3125, 0.8745], ["Ti", 0.4913, 0.0016, 0.5164], ["O", 0.1161, 0.9224, 0.5923], ["N", 0.4994, 0.5467, 0.8282], ["O", 0.3848, 0.3166, 0.5036], ["Ti", 0.4206, 0.4578, 0.9431], ["Hf", 0.0022, 0.9774, 0.7115], ["O", 0.003, 0.5505, 0.1869], ["O", 0.8121, 0.7727, 0.262], ["Hf", 0.2879, 0.4695, 0.4309], ["O", 0.6044, 0.4253, 0.5126], ["N", 0.2062, 0.1782, 0.979], ["O", 0.145, 0.9839, 0.118], ["Hf", 0.654, 0.2944, 0.9858], ["Hf", 0.9264, 0.6734, 0.5839], ["Ti", 0.5462, 0.2642, 0.459], ["Hf", 0.8948, 0.6846, 0.1122], ["Hf", 0.0875, 0.3428, 0.5965], ["Hf", 0.7917, 0.4187, 0.5325], ["O", 0.9962, 0.322, 0.9557], ["O", 0.5078, 0.1011, 0.3813], ["N", 0.5384, 0.1575, 0.6121], ["O", 0.2741, 0.6598, 0.4949], ["Hf", 0.7404, 0.8861, 0.6219], ["O", 0.3669, 0.8126, 0.1814], ["N", 0.5464, 0.0379, 0.9717], ["Ti", 0.806, 0.7812, 0.8827], ["N", 0.6062, 0.9439, 0.1866], ["N", 0.299, 0.7147, 0.7772], ["O", 0.2311, 0.6007, 0.2827], ["O", 0.1094, 0.3312, 0.153], ["Hf", 0.196, 0.512, 0.1313], ["O", 0.5234, 0.7826, 0.9421], ["O", 0.1804, 0.6933, 0.0458], ["O", 0.5632, 0.7355, 0.3525], ["O", 0.814, 0.3596, 0.0936], ["Ti", 0.365, 0.1977, 0.6429], ["O", 0.2136, 0.1415, 0.3147], ["O", 0.8903, 0.8118, 0.7178], ["Ti", 0.67, 0.8526, 0.3128], ["O", 0.2231, 0.2645, 0.7189], ["O", 0.3155, 0.0761, 0.5526], ["O", 0.0092, 0.1378, 0.8009], ["O", 0.7359, 0.9391, 0.8253], ["O", 0.0745, 0.6654, 0.7068], ["N", 0.9254, 0.1039, 0.0439]]}, "structure_after_r2scan": {"lattice_angstrom": [[11.006, 0.082, -0.036], [0.082, 11.03, 0.2], [-0.036, 0.2, 11.079]], "sites_fractional": [["O", 0.3913, 0.1545, 0.1366], ["Ti", 0.2518, 0.2352, 0.2047], ["O", 0.7491, 0.4178, 0.8478], ["O", 0.3172, 0.3829, 0.2495], ["Hf", 0.5909, 0.0674, 0.7895], ["Hf", 0.8861, 0.2758, 0.8128], ["Hf", 0.3625, 0.7456, 0.3532], ["Hf", 0.9082, 0.1364, 0.4488], ["Hf", 0.4792, 0.7311, 0.7698], ["Ti", 0.5417, 0.1243, 0.2137], ["N", 0.5515, 0.3018, 0.2812], ["O", 0.8835, 0.2853, 0.6267], ["O", 0.6456, 0.9362, 0.4651], ["O", 0.4069, 0.1193, 0.7938], ["O", 0.4688, 0.2949, 0.9411], ["O", 0.9542, 0.6954, 0.9362], ["O", 0.2386, 0.4429, 0.9413], ["Ti", 0.9554, 0.2539, 0.1122], ["O", 0.8599, 0.4341, 0.3666], ["O", 0.0149, 0.7984, 0.1799], ["O", 0.1818, 0.8481, 0.3298], ["O", 0.8505, 0.8187, 0.4882], ["O", 0.0656, 0.1622, 0.5308], ["Hf", 0.7438, 0.0294, 0.0278], ["O", 0.7468, 0.6459, 0.0019], ["N", 0.7272, 0.1752, 0.8667], ["O", 0.5485, 0.9119, 0.677], ["O", 0.4482, 0.5567, 0.3672], ["O", 0.2324, 0.4705, 0.6139], ["N", 0.6799, 0.1784, 0.1326], ["O", 0.8427, 0.0312, 0.6022], ["O", 0.9079, 0.2205, 0.2781], ["Ti", 0.6636, 0.5548, 0.8905], ["Ti", 0.2256, 0.6338, 0.6489], ["Ti", 0.3723, 0.1133, 0.96], ["O", 0.6883, 0.7006, 0.7859], ["O", 0.036, 0.3901, 0.76], ["N", 0.9884, 0.9878, 0.3792], ["O", 0.3366, 0.9527, 0.9837], ["Ti", 0.9678, 0.8303, 0.3437], ["O", 0.5036, 0.672, 0.5974], ["Hf", 0.5045, 0.4736, 0.2162], ["O", 0.9654, 0.4932, 0.5564], ["O", 0.0187, 0.677, 0.4248], ["N", 0.0782, 0.9128, 0.8677], ["O", 0.6753, 0.5052, 0.2463], ["O", 0.5849, 0.4663, 0.0286], ["Ti", 0.0082, 0.5143, 0.3642], ["Hf", 0.7434, 0.33, 0.2592], ["N", 0.7497, 0.6054, 0.553], ["Ti", 0.1842, 0.8348, 0.1569], ["Ti", 0.4775, 0.8885, 0.0504], ["Hf", 0.1272, 0.7388, 0.8744], ["N", 0.1211, 0.4033, 0.4104], ["O", 0.3802, 0.5407, 0.0869], ["Ti", 0.593, 0.6016, 0.4888], ["Ti", 0.0749, 0.0523, 0.9666], ["O", 0.3713, 0.8998, 0.448], ["Hf", 0.1835, 0.9959, 0.4446], ["O", 0.8121, 0.857, 0.0296], ["O", 0.7352, 0.2459, 0.4406], ["Ti", 0.1539, 0.3183, 0.8722], ["Ti", 0.4863, 0.004, 0.5195], ["O", 0.1222, 0.9142, 0.597], ["N", 0.5002, 0.5494, 0.8272], ["O", 0.3875, 0.3186, 0.5045], ["Ti", 0.4197, 0.4606, 0.9434], ["Hf", 0.0027, 0.9765, 0.706], ["O", 0.004, 0.5507, 0.1887], ["O", 0.8112, 0.7713, 0.2644], ["Hf", 0.2893, 0.4741, 0.4331], ["O", 0.6043, 0.4251, 0.5119], ["N", 0.207, 0.1725, 0.9591], ["O", 0.1471, 0.9827, 0.1104], ["Hf", 0.6531, 0.2955, 0.983], ["Hf", 0.9242, 0.6723, 0.5832], ["Ti", 0.5507, 0.2639, 0.4584], ["Hf", 0.8865, 0.6857, 0.1165], ["Hf", 0.0866, 0.3398, 0.5962], ["Hf", 0.791, 0.4176, 0.5312], ["O", 0.0001, 0.3169, 0.953], ["O", 0.5077, 0.1046, 0.3834], ["N", 0.5404, 0.1533, 0.6081], ["O", 0.2741, 0.6608, 0.4938], ["Hf", 0.739, 0.8861, 0.6217], ["O", 0.3643, 0.8137, 0.1812], ["N", 0.5511, 0.0334, 0.972], ["Ti", 0.8056, 0.7806, 0.8814], ["N", 0.6074, 0.9475, 0.1927], ["N", 0.2953, 0.7123, 0.7764], ["O", 0.2341, 0.6045, 0.2806], ["O", 0.1168, 0.3256, 0.1502], ["Hf", 0.1962, 0.5151, 0.1346], ["O", 0.5173, 0.7808, 0.9433], ["O", 0.1809, 0.6921, 0.045], ["O", 0.56, 0.7388, 0.3598], ["O", 0.8173, 0.3545, 0.089], ["Ti", 0.3661, 0.2006, 0.6423], ["O", 0.2179, 0.1376, 0.3247], ["O", 0.8915, 0.8106, 0.7165], ["Ti", 0.6709, 0.8523, 0.3195], ["O", 0.2236, 0.264, 0.7155], ["O", 0.3173, 0.076, 0.5601], ["O", 0.0026, 0.1313, 0.7995], ["O", 0.7365, 0.9382, 0.8177], ["O", 0.0724, 0.6606, 0.7079], ["N", 0.9264, 0.1022, 0.0455]]}, "run_times": ["r²SCAN and HSE06 on the channel's crystal in our DFT code (8 atoms): 26 s on 16 vCPUs (Intel Xeon).", "melt, quench and vibrations of the glass with PET-MAD, 6 runs (107 atoms): 1,925 to 3,617 s each on 4 vCPUs (AMD EPYC).", "r²SCAN relaxation of the glass in our DFT code, 6 runs (107 atoms): 217 to 420 s each on 16 vCPUs (AMD EPYC).", "levels of the glass in our DFT code, once with HSE06 and twice with dielectric-dependent PBE0, 6 runs (107 atoms): 442 to 1,060 s each on 16 vCPUs (AMD EPYC, Intel Xeon).", "melt and quench of the insulator on the channel with PET-MAD, 10 runs (221 atoms): 563 to 1,511 s each on 16 vCPUs (AMD EPYC, Intel Xeon).", "r²SCAN relaxation of the stack in our DFT code, 10 runs (221 atoms): 122 to 383 s each on 16 vCPUs (AMD EPYC, Intel Xeon)."]}